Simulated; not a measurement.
{"formula": "CaSiN2", "space_group": "Pbca", "property": "point defect", "of": {"defect": "Al on Si's site", "site": ["Si", "8c", 0.1837, 0.23, 0.4373]}, "method": {"name": "HSE06 supercell at one k-point, with the atoms held where r²SCAN left them after a search in PBEsol, and corrected for its size", "program": "VASP 6.6.1, with our DFT code for the band gap and the permittivities, and pydefect 0.10.1 for the correction", "known_error": "Only two deep acceptors' levels were checked, which were 0.06 and 0.13 eV deeper than measured; it binds localised holes less deeply than our study in r²SCAN, by up to 2 eV in the widest gaps."}, "notes": ["Charges from +1 to −1 were calculated, in a supercell of 128 atoms whose images lie 10.2 Å apart. There, at one mean-value k-point, away from Γ, VASP relaxed nine defect structures with PBEsol, and then, with r²SCAN, the best at each charge that the defect held. A relaxation stops, often at its first step in the second functional, once it is predicted to gain under 4 meV more in the first or 8 meV in the second, and that gain is counted. One that runs out of steps may have up to 50 meV left. The size correction (after Kumagai and Oba) uses a static permittivity of 10.9 to 17.4 by axis. Of two sites it is on the one that is lowest at a charge of −1, by 0.17 eV in PBEsol. Its other charges were started only there, and on another site its levels may differ.", "Only the nearest neighbours are listed, so longer bonds may be left out.", "The remaining notes are on the crystal's structure and ground state.", "A real form can lie above another if it is made at high pressure or temperature. DFT can also misrank two forms, as r²SCAN puts rutile above anatase, and hcp Co above bcc.", "The gap in r²SCAN is typically 20 to 30% too narrow, by our tests."], "caution": "Some of these results are doubtful; see the notes after them.", "values": {"host_band_gap_eV": 4.75, "stable_charges": [0, -1], "further_charges_may_be_stable": true, "transition_levels": [{"charges": "0/-1", "above_valence_band_eV": 0.44, "below_conduction_band_eV": 4.3}]}, "structure": {"cell": {"a": 5.121, "b": 10.196, "c": 14.788}, "sites": [["Ca", "8c", 0.1521, 0.2257, 0.1875], ["Ca", "8c", 0.241, 0.509, 0.5651], ["Si", "8c", 0.1837, 0.23, 0.4373], ["Si", "8c", 0.2272, 0.5163, 0.812], ["N", "8c", 0.0949, 0.5232, 0.2156], ["N", "8c", 0.1486, 0.7231, 0.0354], ["N", "8c", 0.1953, 0.5732, 0.4091], ["N", "8c", 0.2234, 0.1799, 0.8382]], "relaxed_in": "r²SCAN", "starting_structure": "a measured one from the Crystallography Open Database"}, "ground_state": {"method": "r²SCAN", "program": "our DFT code", "energy_above_hull_meV_per_atom": 14, "magnetic_order": "none"}, "notes_on_the_results": {"notes": ["VASP then ran HSE06 on two of the defect's structures and on the perfect cell, with the atoms held. Those are the states that were stable in r²SCAN or might become so, and the hybrid hasn't tested any other charge. The valence-band top is the perfect cell's highest level, moved by r²SCAN's step from its k-point to the true top, and the gap of 4.7 eV is HSE06's by our DFT code.", "As the Fermi level rises through the gap, the defect's charge goes from 0 to −1. (0/−1) lies 0.44 eV above the valence-band top and 4.30 eV below the conduction-band bottom. No positive state was found to be stable in the gap (but no starting structure put a second hole into the first one's distortion).", "Counting from the valence-band top, the study from r²SCAN's energies, in the same gap, has (0/−1) at 0.66 eV. That study's energy at a charge of 0 isn't plain r²SCAN's, whose self-interaction tends to spread a carrier. The trapped hole's energy is taken from its orbital, as calculated in the same structure without that carrier.", "At a charge of −1, it has 4 N at 1.85 to 1.89 Å, where Si had 4 N at 1.75 Å. At a charge of 0, with one unpaired electron and 48% of the atoms' spin on one N, it has 4 N at 1.83 to 1.90 Å, where Si had 4 N at 1.75 Å.", "With self-interaction taken out, the study in r²SCAN traps a hole 0.66 eV from the valence-band top, at a charge of 0. Methods can differ by half an eV or more on such a carrier, even on one structure.", "HSE06 often makes so wide a gap too narrow, by a few tenths of an eV or, in the widest, by over 2 eV, so levels may lie further from one edge or both than is given, and one just inside the true gap may be missed.", "The remaining notes are on the crystal's structure and ground state.", "The crystal lies 14 meV per atom above another structure of this formula, one from our own calculations in space group P2_12_12_1."]}, "run_times": {"this_property": ["Our DFT code, r²SCAN single point (64 atoms, 16 k-points): 15 s on 16 vCPUs (AMD EPYC).", "Our DFT code, HSE06 single point with band energies (64 atoms, 8 k-points, bands at 1 k-point): 3.4 min on 32 vCPUs (AMD EPYC).", "Our DFT code, r²SCAN single point with band energies (64 atoms, 30 k-points, bands at 4 k-points): 25 s on 16 vCPUs (AMD EPYC).", "Our DFT code, r²SCAN DFPT Γ-point phonons, permittivity and Born charges with their ground state (64 atoms, 16 k-points, further k-points of its own for the field's response): 5.7 min on 16 vCPUs (AMD EPYC).", "pydefect, finite-size charge corrections, 13 runs: 2 to 5 s each on 4 vCPUs (AMD EPYC), summing to 42 s.", "Its runs, timed or not, include those on the perfect crystal, and the semilocal search for the defect's structures."]}}